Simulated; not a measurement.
{"formula": "Tl2TeAt4", "space_group": "I4/mmm", "property": "refractive index and optical absorption", "method": {"name": "r²SCAN with spin–orbit coupling, by independent particles, with the shift that would give HSE06's gap without the coupling, and without excitons, local fields or phonons", "program": "dft", "known_error": "In our tests it missed 15 measured gaps of compounds of Tl, Pb or Bi by 0.4 eV on average, mostly too low, and eight refractive indices were 4% too high."}, "notes": ["Each transition is smeared by 0.1 eV, which limits how well an onset is placed.", "In our tests on five halides of Tl or Pb, HSE06's gap with the coupling was 0.4 to 1.0 eV narrower than the measured one.", "The remaining notes are on the crystal's structure and ground state.", "Nearly all the compounds of At from which the hull is built are copies of like elements' compounds, so a missing competing phase is likelier than usual.", "Spin–orbit coupling, left out unless a result names it, is strong in At. In our r²SCAN tests it raised four astatides' formation energies by 0.2 eV per At atom, lowered KAtF₄'s by as much, and narrowed the astatides' gaps by up to 0.9 eV.", "Without spin–orbit coupling, a narrow gap in r²SCAN+rVV10 of a compound of Sb, Te, Hg or Tl can be too wide as well as too narrow.", "With spin–orbit coupling a gap in r²SCAN+rVV10 is usually too narrow, so it needn't be nearer the real one than the gap without."], "caution": "Some of these results are doubtful; see the notes after them.", "structure": {"cell": {"a": 8.343, "c": 8.717}, "sites": [["Tl", "4d", 0, 0.5, 0.25], ["Te", "2a", 0, 0, 0], ["At", "8h", 0.2602, 0.2602, 0]], "relaxed_in": "r²SCAN+rVV10", "starting_structure": "a guess, made by putting other elements into another crystal's structure, with its cell estimated from like compounds, by learned potentials and a fit to DFT's volumes"}, "values": {"refractive_index_at_long_wavelengths": 3.15, "electronic_permittivity": 9.92, "refractive_index_at_589_nm": 3.96, "refractive_index_at_589_nm_by_polarisation": {"across c": 4.45, "along c": 2.84}, "birefringence_at_long_wavelengths": 0.964, "birefringence_at_589_nm": 1.609, "abbe_number": null, "onset_of_direct_absorption_at_1_per_μm_eV": 1.42, "onset_above_band_gap_eV": 0.24, "onset_of_direct_absorption_at_10_per_μm_eV": 1.8, "direct_absorption_at_589_nm_per_μm": 32, "efficiency_of_an_ideal_solar_cell_0.5_μm_thick_by_direct_absorption_percent": 27.8}, "ground_state": {"method": "r²SCAN+rVV10", "program": "dft", "energy_above_hull_meV_per_atom": 49, "magnetic_order": "none"}, "notes_on_the_results": {"notes": ["Every transition is moved up by 0.48 eV, which without the coupling would make the least direct gap 1.70 eV, as in HSE06. The coupling narrows r²SCAN's least direct gap by 0.48 eV, to 0.73 eV, which the shift makes 1.21 eV. It narrows r²SCAN's band gap by 0.22 eV, and the same change turns the 1.40 eV in HSE06 into 1.18 eV.", "The absorption at 589 nm is rough: near that height above the edge, a sum on this k-mesh without the coupling is up to 20% off the converged absorption. The absorption that is given below without the coupling is the converged one.", "Some polarisation reaches 1 per μm at 1.41 eV, and at 1.56 eV all of them do, a spread of 0.16 eV. By axis, it is first reached at 1.41 eV across c and 1.56 eV along c.", "Up to 8 eV, the mean ε₂, smoothed by 0.1 eV, has peaks of 13 at 2.4 eV and 4.9 at 6.1 eV.", "Light of 589 nm lies above the direct gap, so the index there is the real part of a complex one, which we haven't tested and which can change fast with the wavelength. The mean index doesn't rise from 656 nm to 486, where it is 4.39 and 3.24, so it has no Abbe number.", "Sunlight (AM1.5G) offers 40.8 mA/cm² above the band gap of 1.18 eV, of which a film 500 nm thick on a mirror, with no reflection at its front, absorbs 34.1. With only the radiative loss of a perfect absorber with that gap, a film's efficiency would be 27.8%.", "Without the coupling, by the same functional and shift, absorption would reach 1 per μm at 1.91 eV, which is 0.51 eV above its band gap of 1.40 eV; at 589 nm the absorption would be 1.2 per μm and the index 3.54; a film's efficiency would be 17.0%.", "HSE06's own gap with the coupling is 0.98 eV, where this spectrum takes 1.18."]}, "run_times": {"this_property": ["r²SCAN single point, 2 runs (7 atoms): 6 s (3×3×3 k-mesh) and 14 s (5×5×5 k-mesh) on 4 vCPUs (Intel Xeon).", "r²SCAN single point with band energies, 3 runs (7 atoms, 3×3×3 k-mesh): from 11 s (bands at 15 k-points) to 28 s (bands at 39 k-points) on 4 vCPUs (Intel Xeon), summing to 56 s.", "HSE06 single point with band energies (7 atoms, 75 k-points, bands at 6 k-points): 22 s on 16 vCPUs (AMD EPYC).", "r²SCAN+SOC single point with band energies (7 atoms, 3×3×3 k-mesh, with a search for the band edges over many further k-points): 2.2 min on 16 vCPUs (Intel Xeon).", "r²SCAN+SOC single point with independent-particle optics (7 atoms, 5×5×5 k-mesh, 15×15×15 k-mesh for the optics, 102 empty bands): 47 min on 16 vCPUs (Intel Xeon).", "r²SCAN single point with independent-particle optics (7 atoms, 5×5×5 k-mesh, 15×15×15 k-mesh for the optics, 51 empty bands): 3.3 min on 16 vCPUs (Intel Xeon).", "r²SCAN single point with independent-particle optics (7 atoms, 4×4×4 k-mesh, 51 empty bands, k·p interpolation between the k-points): 2.5 min on 4 vCPUs (Intel Xeon).", "Together these used 14 vCPU-hours."]}}